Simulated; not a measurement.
{"formula": "Ce3Pa2PuN6", "space_group": "C2/m", "property": "band gap", "method": {"name": "HSE06, without phonons or spin–orbit coupling", "program": "dft", "known_error": "In our tests HSE06 left no gap in two magnets that are measured to have one of about 1 eV or more."}, "notes": ["The calculation keeps the crystal's symmetry, so it could miss a gap that needs orbitals or charges to order, or atoms to pair.", "The remaining notes are on the crystal's structure and ground state.", "Few compounds of Pa have been made, so a missing competing phase is likelier than usual.", "r²SCAN leaves the 4f electron of trivalent Ce at the Fermi level, which can make an insulator a metal. A partly filled 4f shell has several states in r²SCAN, and a calculation can end in one that is up to 0.1 eV per atom above the lowest.", "A partly filled 5f shell has several states in r²SCAN, and a calculation can end in one that is up to 0.1 eV per atom above the lowest, with another gap and another ranking of the magnetic orders. In our tests, r²SCAN's volumes for metals with moments on plutonium ran from 6% too small to 10% too large.", "The ground state's moments on plutonium are the spins alone, without the orbital moments that spin–orbit coupling brings. The real moments on plutonium, and their order, may be quite different, and in many such metals they vanish.", "DFT can miss strong correlation in the 5f bands of protactinium and plutonium, so the real states at the Fermi level may be quite different.", "r²SCAN can give a metal moments that are too large, or that the real one lacks, and can choose the wrong order."], "values": {"band_gap_eV": 0.0}, "structure": {"cell": {"a": 6.151, "b": 10.649, "c": 6.163, "beta": 109.4}, "sites": [["Ce", "2a", 0, 0, 0], ["Ce", "4g", 0, 0.3354, 0], ["Pa", "4h", 0, 0.1665, 0.5], ["Pu", "2d", 0, 0.5, 0.5], ["N", "4i", 0.2287, 0, 0.7225], ["N", "8j", 0.2474, 0.326, 0.7235]], "relaxed_in": "r²SCAN", "starting_structure": "a calculated one from the Alexandria database"}, "ground_state": {"method": "r²SCAN", "program": "dft", "energy_above_hull_meV_per_atom": 3, "band_gap_eV": 0.0, "band_gap_with_spin_orbit_eV": 0.0, "magnetic_order": "antiferromagnetic"}, "run_times": {"this_property": ["HSE06 single point with band energies, 2 runs (24 atoms, 60 k-points, bands at 13 k-points, spin-polarised): 4.1 to 4.2 h each on 32 vCPUs (Intel Xeon).", "PBEsol+U single point, with its SCF unconverged (24 atoms, 8 k-points, spin-polarised): 5.8 min on 4 vCPUs (Intel Xeon).", "PBEsol+U single point, with its SCF unconverged (24 atoms, 8 k-points, spin-polarised): 6.6 min on 16 vCPUs (Intel Xeon).", "PBEsol+U single point (24 atoms, 8 k-points, spin-polarised): 4.8 min on 16 vCPUs (Intel Xeon).", "PBEsol+U single point, 2 runs (24 atoms, 8 k-points, spin-polarised): 45 s to 8.4 min each on 4 vCPUs.", "PBEsol+U search for the lowest filling of the orbitals (24 atoms, 8 k-points, spin-polarised, light settings): 8.8 min on 16 vCPUs (Intel Xeon).", "HSE06 single point with band energies, with its SCF unconverged, 4 runs (24 atoms, 60 k-points, bands at 13 k-points, spin-polarised): 4.8 to 8.5 min each on 32 vCPUs (AMD EPYC), summing to 24 min.", "Together these used 285 vCPU-hours."]}}